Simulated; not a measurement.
{"formula": "Sc2CuAu", "space_group": "P4/mmm", "property": "optical response and colour of a metal", "method": {"name": "r²SCAN", "program": "dft", "known_error": "In our tests on 21 metals, its reflectance near 633 nm missed the measured one by 4 percentage points in the median, but by 19 to 28 in copper, TiN and AuAl₂, and in an earlier test by 38 in VN."}, "notes": ["The spectrum is that of independent particles, without local fields or spin–orbit coupling. The free electrons' damping isn't calculated, but taken as 0.1 eV. The transitions between bands are smeared by 0.1 eV, and their lifetimes, which would smooth peaks and dips, are left out.", "A reflectance is a flat surface's at normal incidence, and the colour is that of its mirror reflection in daylight. They and ε are means over polarisations. The film is free-standing and has that mean ε, and the sunlight is AM1.5G. The sphere is far smaller than the wavelength, and a value for a range is a mean over photon energy. The dip is the lowest clear local minimum from 390 to 750 nm, and its place is only rough.", "r²SCAN puts the filled d bands of Cu and Au too high, so any transitions from them begin too low, in a true metal by some tenths of an eV.", "The lowest plasmon is taken as the first energy at which ε₁ rises through zero with an ε₂ under 2, or under 5 if that zero is sharp. The strongest peak of energy loss can lie far higher. Over 8 eV ε₁ often grazes zero, so the plasmon can be many eV wide, and another zero could have counted. Its energy hasn't been tested against measurement."], "caution": "The crystal's structure or ground state is in some doubt; see the notes after the results.", "structure": {"cell": {"a": 4.678, "c": 3.34}, "sites": [["Sc", "2e", 0, 0.5, 0.5], ["Cu", "1a", 0, 0, 0], ["Au", "1c", 0.5, 0.5, 0]], "relaxed_in": "r²SCAN", "starting_structure": "a calculated one from the Open Quantum Materials Database"}, "values": {"unscreened_plasma_energy_of_free_electrons_eV": 5.2, "least_unscreened_plasma_energy_over_polarisations_eV": 5.0, "polarisation_of_plasmon_and_onset": "along c", "lowest_plasmon_eV": 12.44, "interband_onset_eV": null, "reflectance_percent": {"450 nm": 28, "550 nm": 35, "633 nm": 49, "650 nm": 50}, "permittivity_at_633_nm": {"ε1": -3.2, "ε2": 7.0}, "dip_in_reflectance": {"wavelength_nm": 480, "reflectance_percent": 27}, "interband_ε2": {"0.5 eV": 74, "0.75 eV": 26, "1 eV": 13, "1.25 eV": 7.5, "1.5 eV": 7.3, "2 eV": 6.4, "3 eV": 7.1, "5 eV": 8.4}, "plasmonic_quality_−ε1/ε2_at_633_nm": 0.46, "colour_CIELAB": {"L*": 67, "a*": 11, "b*": 12, "C*": 16}, "sunlight_absorbed_by_an_opaque_piece_percent": 41, "daylight_through_a_10_nm_film_percent": 56, "width_of_hyperbolic_range_eV": 0.0, "absorption_of_a_small_sphere_in_water_um2_per_um3": {"400 to 700 nm": 26, "700 to 1350 nm": 9.2}, "mean_interband_ε2_from_800_to_2500_nm": 20}, "ground_state": {"method": "r²SCAN", "program": "dft", "energy_above_hull_meV_per_atom": 13, "magnetic_order": "none"}, "notes_on_the_results": {"notes": ["The free electrons' plasma energy is 5.20 eV (5.0 across c and 5.6 along c). The plasmon is given for light polarised along c, where the crystal conducts best. That polarisation's ε₁ first rises through zero at 2.28 eV, but with an ε₂ of 5.4 that is too damped to count as a plasmon. The lowest zero that is sharp, or has little loss, is the plasmon at 12.44 eV.", "Up to 8 eV, the mean ε₂ of the transitions between bands has a local peak of 11 at 6.0 eV. For light polarised along c, the ε₂ of the transitions between bands is already over 1 at 0.3 eV, the lowest energy that is looked at, so no onset is given. A clear window, in which it stays under 1 just above the plasmon, is looked for only where the plasmon lies under 5 eV.", "Between 0.5 and 5 eV, a small sphere of it in water absorbs with its most prominent peak at 2.15 eV, where its cross-section for each volume is 34 μm² per μm³ and ε is −1.3 + 5.7i for the polarisation that absorbs most. By 5 eV that cross-section has risen further, to 47. The sphere's plasmon needs ε₁ near −3.5 and a small ε₂.", "The remaining notes are on the crystal's structure and ground state.", "Another structure of this formula, one from the Materials Project in space group Fm-3m, lies 5 meV per atom below the crystal."]}, "run_times": {"this_property": ["r²SCAN single point with independent-particle optics (4 atoms, 784 k-points, 392-point k-mesh for the optics, 65 bands, k·p interpolation between the k-points): 39 s on 4 vCPUs (AMD EPYC)."]}}